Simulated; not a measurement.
{"formula": "Sc4GaAlO", "space_group": "Cmcm", "property": "optical response and colour of a metal", "method": {"name": "r²SCAN", "program": "dft", "known_error": "In our tests on 21 metals, its reflectance near 633 nm missed the measured one by 4 percentage points in the median, but by 19 to 28 in copper, TiN and AuAl₂, and in an earlier test by 38 in VN."}, "notes": ["The spectrum is that of independent particles, without local fields or spin–orbit coupling. The free electrons' damping isn't calculated, but taken as 0.1 eV. The transitions between bands are smeared by 0.1 eV, and their lifetimes, which would smooth peaks and dips, are left out.", "A reflectance is a flat surface's at normal incidence, and the colour is that of its mirror reflection in daylight. They and ε are means over polarisations. The film is free-standing and has that mean ε, and the sunlight is AM1.5G. The sphere is far smaller than the wavelength, and a value for a range is a mean over photon energy. The dip is the lowest clear local minimum from 390 to 750 nm, and its place is only rough."], "caution": "Some of these results are doubtful; see the notes after them.", "values": {"unscreened_plasma_energy_of_free_electrons_eV": null, "polarisation_of_plasmon_and_onset": "none, as they are those of the mean ε", "lowest_plasmon_eV": null, "interband_onset_eV": null, "reflectance_percent": {"450 nm": 48, "550 nm": 46, "633 nm": 52, "650 nm": 52}, "permittivity_at_633_nm": {"ε1": -1.1, "ε2": 17}, "dip_in_reflectance": {"wavelength_nm": 520, "reflectance_percent": 44}, "interband_ε2": {"0.5 eV": 17, "0.75 eV": 37, "1 eV": 46, "1.25 eV": 35, "1.5 eV": 24, "2 eV": 16, "3 eV": 11, "5 eV": 8.3}, "plasmonic_quality_−ε1/ε2_at_633_nm": 0.06, "colour_CIELAB": {"L*": 75, "a*": 5, "b*": 1, "C*": 5}, "sunlight_absorbed_by_an_opaque_piece_percent": 46, "daylight_through_a_10_nm_film_percent": 33, "width_of_hyperbolic_range_eV": 0.0, "absorption_of_a_small_sphere_in_water_um2_per_um3": {"400 to 700 nm": 20, "700 to 1350 nm": 5.3}, "mean_interband_ε2_from_800_to_2500_nm": 34}, "structure": {"cell": {"a": 5.985, "b": 14.797, "c": 5.985}, "sites": [["Sc", "4c", 0, 0.0816, 0.25], ["Sc", "4c", 0, 0.4121, 0.25], ["Sc", "8d", 0.25, 0.25, 0], ["Ga", "4c", 0, 0.8859, 0.25], ["Al", "4c", 0, 0.61, 0.25], ["O", "4c", 0, 0.2503, 0.25]], "relaxed_in": "r²SCAN", "starting_structure": "a calculated one from the Alexandria database"}, "ground_state": {"method": "r²SCAN", "program": "dft", "energy_above_hull_meV_per_atom": 87, "magnetic_order": "none"}, "notes_on_the_results": {"notes": ["In this method it is a semimetal, whose few free carriers depend on how the Fermi level is smeared. Their plasma energy comes out about 1.3 eV (1.2 along a, 1.5 along b and 1.1 along c), which is too rough to count as a value, and the plasmon gets none either.", "Up to 8 eV, the mean ε₂ of the transitions between bands has a local peak of 46 at 1.0 eV. It is already over 1 at 0.3 eV, the lowest energy that is looked at, so no onset is given.", "At 633 nm, depending on the polarisation, it reflects 51% along a, 54% along b and 52% along c, a contrast of 2 points by the unrounded values.", "The absorption of a small sphere of it in water has no strong, clear peak between 0.5 and 5 eV, but rises to 60 μm² per μm³ by 5 eV. The sphere's plasmon needs ε₁ near −3.5 and a small ε₂.", "From 3.19 eV to 4.73 eV, ε₁ is negative for one polarisation and positive for another, and that is the widest of several such stretches. But to count as hyperbolic it has to be larger in size than ε₂ in both, and no such range is 0.05 eV wide. Within that stretch it comes nearest at 4.24 eV, where ε is −1.7 + 7.4i along a, 4.3 + 5.4i along b and −1.9 + 7.7i along c."]}, "run_times": {"this_property": ["r²SCAN single point with independent-particle optics (14 atoms, 200 k-points, 100-point k-mesh for the optics, 184 bands, k·p interpolation between the k-points): 2.9 min on 4 vCPUs (Intel Xeon)."]}}